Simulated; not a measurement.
{"property": "binding of a point defect to a dislocation", "host": "InP", "host_structure": "zinc-blende", "dislocation": "Lomer edge dislocation", "burgers_vector": "1/2⟨110⟩, 4.18 Å long", "line": "⟨110⟩", "glide_plane": "{001}", "core": "P core", "form": "5/7 ring (rings as seen along the line)", "defect": "B in place of In", "series": ["Substitutes for In, and its vacancy, at the Lomer edge dislocation (P core) in InP, by defect", "B in place of In at the dislocations of InP, by dislocation"], "definition": "The defect's energy in the perfect crystal less that at its best place found at the core, each over the same cell without it, so that a positive value means attraction. The defect is defined by the atoms added and removed, and may take any shape. The main value has the Fermi level at the middle of each method's own gap, and on each side the charge that HSE06 makes stable there, among those found. The cores' own bands keep their filling.", "cell": "A periodic cell of 560 atoms, 16.7 Å long along the line, has two straight dislocations of opposite sign. Each lies 21 Å from the nearest other, and the cell was strained to cancel its mean stress, except along the line. The two cores are chemically unlike, and can carry opposite charges, which shifts each one's electrostatic potential. One dislocation takes the defect.", "method": "Plane-wave PAW DFT in our DFT code, at 0 K, with no vibrations or spin–orbit coupling. Every run has a cutoff of 330 eV (the middle of its fade, and below the program's default for many elements) and Gaussian smearing of 0.01 eV. r²SCAN relaxed the structures, at its own lattice. The values in HSE06 and a dielectric-dependent r²SCAN hybrid (10.3% exact exchange, which is 1/ε∞ in r²SCAN) are single points on those. Each supercell's energy follows our DFT code's search for lower electronic states, magnetic ones included. The reference is a perfect supercell of 576 atoms with the same length along the line. Forces are under 0.02 eV/Å, at the k-point (¼, ¼, ¼). Charged cells have Kumagai and Oba's correction, with r²SCAN's static permittivity (a mean of 12.7), and the two cells are aligned by the potential at the atoms farthest from the cores. A charge counts only where our own test finds its carriers bound to the defect, and not spread through the cell or along a core. A carrier that only a hybrid's own relaxation would trap is missed.", "search": "At the core the learned potential PET-MAD made 55 relaxations, from unlike sites and from random leaps. At each charge of the main search another learned potential relaxed 35 starts. DFT relaxed 15 structures: the lowest of those and some sites picked for their strain or bonding, and at other charges its own lowest and some with a bond opened. The perfect crystal was searched likewise, with 4 in DFT.", "known_errors": "This kind of calculation missed its small check against measurements. In Si, r²SCAN binds neutral O 44% and neutral B 90% more strongly than measured, and neutral Au 53% more weakly, though measurements average over sites. A weaker check of sites, mostly against images of nitride alloys, passed with 9 of 10: in eight cases in GaN, AlN and diamond (four from one experiment) r²SCAN puts the solute on the observed side of the core, as its size alone would, and in GaN it picks the dislocation that gathers more Al, but not the one that gathers more Mg. Binding energies in other hosts, and the charge levels, are unchecked. In 15 repeats, a cell with 1.8 times the atoms changed r²SCAN's binding by 0.025 eV (3%) on average, and by up to 0.08 eV (20%) for a charged dopant in GaAs. In 5, a longer line changed it by 0.016 eV (1%) on average. In 29 random cases, two searches from different seeds, one twice as wide and neither with exchanges of atoms, gave main values within 0.05 eV in 25. For a vacancy and an interstitial in SiC they differed by 0.6 and 0.7 eV (19 and 66%). In 6 cases the energy at some charge differed by over 0.1 eV, so the other charges and the levels are less sure. On 67 bindings in 14 semiconductors, r²SCAN in VASP differed by 0.024 eV (2%) on average, and at most by 0.18 eV (43%), for Cu in InP. That leaves out five in which VASP ended in another spin state, and those in which it gave no value. In 58 tests of r²SCAN, PBEsol and RPBE on small cells, these settings gave forces within 0.5% of those at 600 eV with the default cores.", "doubts": ["Some of these results are doubtful; see the notes after them."], "charge": {"at_the_core": 0, "in_the_perfect_crystal": 0}, "binding_energy_eV": {"r²SCAN": 1.47, "HSE06": 1.55, "dielectric-dependent r²SCAN hybrid": 1.52}, "agreement": "All find attraction. They span 0.08 eV, or 5% of their mean size.", "by_charge": {"+2": {"r²SCAN at the core": "changes the other dislocation's bonds, probably by passing carriers to it", "r²SCAN in the perfect crystal": "leaves holes in a band"}, "0": {"r²SCAN at the core": "4 P at 2.02–2.03 Å, 0.0 μB", "r²SCAN in the perfect crystal": "4 P at 2.09 Å, 0.0 μB", "binding_eV": {"r²SCAN": 1.47, "HSE06": 1.55}}, "−2": {"r²SCAN at the core": "leaves electrons in a band", "r²SCAN in the perfect crystal": "leaves electrons in a band"}}, "charge_levels": {"about": "Transitions between the charges that count, in eV above the perfect crystal's valence edge, so with no shallow, hydrogen-like ones. HSE06 has only the charges that r²SCAN makes stable in or near its gap, at the core or in the crystal. The core's are given only within the window in which the clean core stays neutral, as judged by the clean array's bands and by opening a bond to trap two carriers.", "r²SCAN": {"crystal's_gap": 1.03, "in_the_perfect_crystal": "none found", "window": [0.37, 0.61], "at_the_core": "none found", "binding_eV_with_the_Fermi_level_at_the_window's_ends": [1.47, 1.47]}, "HSE06": {"crystal's_gap": 1.36, "in_the_perfect_crystal": "none found", "window": [0.44, 0.91], "at_the_core": "none found", "binding_eV_with_the_Fermi_level_at_the_window's_ends": [1.55, 1.55]}}, "by_place": {"about": "r²SCAN's binding at each unlike place that it relaxed, with the charge 0 there and in the perfect crystal. ", "columns": ["x from the core's middle (Å)", "y", "the clean site's volume (% over the crystal's)", "nearest atoms", "binding (eV)"], "rows": [[0.0, 4.7, -8.1, "4 P at 2.02–2.03 Å", 1.47], [-1.6, 1.8, -5.1, "4 P at 1.95–2.12 Å", 1.05], [-10.2, 7.2, -0.2, "4 P at 2.04–2.11 Å", 0.06, "between the dislocations"], [-0.7, -5.0, 14.6, "3 P at 2.00–2.03 Å", -1.25]]}, "structures_in_r²SCAN": {"about": "Of the main states. Atoms are given in Å from the guest, with z along the line, and at the core y normal to {001}. The crystal's nearest neighbours are 2.56 Å apart. A Löwdin charge depends on its basis, and suits only a comparison of the two places.", "clean_core": {"period_ang": 4.18, "in_8.35_ang_of_line": {"rings_of_3_4_5_or_7_atoms": {"5": 4, "7": 4}, "atoms_without_their_four_usual_neighbours": {"P bonded to 3 In and 1 P": 4}}, "shortest_and_longest_bonds_ang": {"In–P": [2.47, 2.72], "P–P": [2.23, 2.23]}, "least_and_greatest_bond_angle_deg": [92, 129]}, "at_the_core": {"ang_from_the_core's_middle": 4.7, "side": "the extra half-plane's (compressed)", "clean_site's_Voronoi_volume_percent_over_the_crystal's": -8.1, "clean_site's_neighbours": {"P": 4}, "electron's_potential_energy_at_the_clean_site_over_the_far_atoms'_eV": 0.08, "nearest_atoms": "4 P at 2.02–2.03 Å", "ang_off_its_site": 0.06, "host_atoms_that_moved_over_0.3_bonds": 0, "Lowdin_charge_e": -0.4, "moment_added_to_the_cell_muB": 0.0, "atoms": ["B 0.00 0.00 0.00", "P 1.69 1.11 0.00", "P -1.69 1.11 0.00", "P 0.00 -1.10 1.71", "P 0.00 -1.10 -1.71", "In 3.84 -0.24 0.00", "In -3.84 -0.24 0.00", "In 2.02 2.65 2.00", "In -2.02 2.65 2.01", "In -2.02 2.65 -2.01", "In 2.02 2.65 -2.01", "In -1.74 -2.90 2.00", "In 1.74 -2.90 2.00", "In 1.73 -2.90 -2.00", "In -1.74 -2.90 -2.00", "In 0.00 0.03 4.00", "In 0.00 0.04 -4.00", "P 1.11 -4.41 0.00", "P -1.11 -4.41 0.00"]}, "in_the_perfect_crystal": {"nearest_atoms": "4 P at 2.09 Å", "ang_off_its_site": 0.0, "host_atoms_that_moved_over_0.3_bonds": 0, "Lowdin_charge_e": -0.35, "moment_added_to_the_cell_muB": 0.0, "relaxation_volume_from_the_cell's_pressure_ang3": -37.3, "atoms": ["B 0.00 0.00 0.00", "P 0.00 2.09 0.00", "P -1.97 -0.70 0.00", "P 0.98 -0.70 1.71", "P 0.98 -0.70 -1.71", "In -1.16 3.27 2.02", "In -3.47 0.00 2.02", "In -1.16 3.27 -2.02", "In -3.47 0.00 -2.02", "In 2.33 3.28 0.00", "In 3.49 0.01 2.01", "In -2.31 -3.29 0.00", "In 1.16 -3.29 2.01", "In 1.16 -3.29 -2.01", "In 3.49 0.01 -2.01", "In -0.01 0.00 4.04", "In -0.01 0.00 -4.04"]}}, "notes_on_the_results": {"doubts": ["So whatever happens over about 5 Å from a core may owe more to the cell than to a lone dislocation."]}, "run_times": ["r²SCAN relaxation of the host alone in the dipole's cell, with a search for lower electronic states, in our DFT code (560 atoms): 52 s on one H200.", "a search of a defect's sites and shapes, with the learned potential PET-MAD, 2 runs (560 to 576 atoms): 118 to 222 s each on 16 vCPUs (AMD EPYC, Intel Xeon).", "r²SCAN relaxation of the defect in the dipole's cell, with a search for lower electronic states, in our DFT code, 3 runs (560 atoms): 46 to 124 s each on one H100.", "r²SCAN relaxation of the defect in the dipole's cell, with a search for lower electronic states, in our DFT code, 12 runs (560 atoms): 43 to 377 s each on one H200.", "relaxations with a learned potential, and not DFT, 6 runs (560 to 576 atoms): 4 to 10 s each on one shared H100.", "HSE06 single point of the defect in the dipole's cell, with a search for lower electronic states, in our DFT code (560 atoms): 102 s on one H200.", "HSE06 single point of the host alone in the dipole's cell, with a search for lower electronic states, in our DFT code (560 atoms): 99 s on one H200.", "r²SCAN relaxation of carriers that the clean core traps, in the dipole's cell, with a search for lower electronic states, in our DFT code, 2 runs (560 atoms): 76 to 107 s each on one H200.", "dielectric-dependent r²SCAN hybrid single point of the defect in the dipole's cell, with a search for lower electronic states, in our DFT code (560 atoms): 127 s on one H200.", "dielectric-dependent r²SCAN hybrid single point of the host alone in the dipole's cell, with a search for lower electronic states, in our DFT code (560 atoms): 132 s on one H200.", "r²SCAN relaxation of the host alone in the perfect supercell, with a search for lower electronic states, in our DFT code (576 atoms): 46 s on one H100.", "r²SCAN relaxation of the defect in the perfect supercell, with a search for lower electronic states, in our DFT code (576 atoms): 49 s on one H100.", "r²SCAN relaxation of the defect in the perfect supercell, with a search for lower electronic states, in our DFT code, 3 runs (576 atoms): 51 to 69 s each on one H200.", "HSE06 single point of the defect in the perfect supercell, with a search for lower electronic states, in our DFT code (576 atoms): 106 s on one H200.", "HSE06 single point of the host alone in the perfect supercell, with a search for lower electronic states, in our DFT code (576 atoms): 111 s on one H200.", "dielectric-dependent r²SCAN hybrid single point of the defect in the perfect supercell, with a search for lower electronic states, in our DFT code (576 atoms): 152 s on one H200.", "dielectric-dependent r²SCAN hybrid single point of the host alone in the perfect supercell, with a search for lower electronic states, in our DFT code (576 atoms): 148 s on one H200."]}